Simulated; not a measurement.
{"title": "On fluorinated rutile SnO₂(110), with 9.3 F per nm², Hhfac hands one hfac to one Sn atom, and leaves with one of the surface's halogen atoms", "sort": "barrier of a ligand exchange", "process": "A model of a step in thermal atomic layer etching. Materials and reagents are varied systematically, so this pair needn't be a known or workable etch.", "equation": "F* + Hhfac → hfac* + HF", "notation": "A star marks what is bound to the surface. Each gas is the one written molecule, though some would condense or form dimers, as those of Al and Ga do strongly. hfac is hexafluoroacetylacetonate.", "surface": "fluorinated rutile SnO₂(110), with 9.3 F per nm². The reacting atom is one of the top Sn atoms, chosen for its bonds to F. It starts with 5 O and 1 F as neighbours, of which 1 F is terminal. Only paths that hand the ligand to that atom were searched.", "series": [{"series": "On fluorides and fluorinated surfaces, Hhfac hands one hfac to a metal atom, and leaves with one of the surface's halogen atoms", "what_changes": "the surface", "here": "fluorinated rutile SnO₂(110), with 9.3 F per nm²"}, {"series": "On fluorinated rutile SnO₂(110), with 9.3 F per nm², HL hands one L to one Sn atom, and leaves with one of the surface's halogen atoms", "what_changes": "the ligand L", "here": "hfac"}], "method": {"slab": "The slab was cut from the bulk crystal, with 4 trilayers, of which the lowest 2 are held. Some of the top layer's O were each exchanged for two F, at places that were sought with the learned potential PET-MAD and ranked in r²SCAN+rVV10. Its back has the same ending, which is held too. For this record DFT relaxed all but the 78 held atoms of the slab's 156 (Sn₄₈O₈₄F₂₄), in a periodic cell of 11.71 by 11.71 Å at 70° (1.29 nm²) that is 32.5 Å high.", "dft": "Plane-wave PAW DFT, with a cutoff of 570 eV (around which the plane waves fade out), the Γ point alone, Gaussian smearing of 0.02 eV and a dipole correction. Each gas is one molecule in a box, at the same cutoff. Structures were converged on r²SCAN+rVV10's own forces, to 0.03 eV/Å unless a doubt says otherwise, by our optimiser, in which a learned potential only chooses the next point. Each energy is then a single point with a search for lower electronic states, magnetic ones included. The values in HSE06-D3(BJ), rev-vdW-DF2 and RPBE are such single points on r²SCAN+rVV10's structures, and not those methods' own minima or saddles. RPBE has no dispersion term, so can put a state that dispersion binds, as it does a large adsorbed molecule, far too high.", "search": "Paths were searched with the potential PET-MAD (PET-MAD-S 1.6, learned from r²SCAN without spin), with D3(BJ) added. From 30 choices of reacting atoms it relaxed 224 poses with the bonds half made, tried to climb from 32 of them to saddles, and drove the bonds from 20 other starts, and found 33 paths, repeats included. The choices were of these sorts: H goes to a terminal F of the same Sn atom; H goes to a terminal F that isn't bonded to that Sn atom; H goes to a bridging F that isn't bonded to that Sn atom. 3 of the lowest paths were then tried in DFT. The record gives one that runs downhill from the gas if there is one, and otherwise the lowest, preferring those without side reactions. Each saddle has a negative curvature in DFT, and was followed down on both sides. A lower path, or another reaction altogether, may exist. Any barrier between the gas and the path's start wasn't searched for in DFT. Where a path's products lie above its saddle, it was ranked mostly by their energy in the potential. The potential also searched for deeper bound states, from about 30 starts in which the ligand had already passed. In r²SCAN+rVV10, none had a rise to the products over 0.1 eV above the path's largest.", "zero_point_terms": "They are harmonic, from the vibrations of 12 atoms at and around the reacting bonds, with all the others held. None is given for a value whose free molecule isn't wholly among those atoms.", "warnings": "The optimiser's points go through the program's interface for dynamics, which can warn of a trajectory's energy whenever the search jumps to an unrelated structure. A real change of electronic state at a given structure shows against its single point, and is then listed as a doubt."}, "known_errors": ["This sort missed our check against the temperatures at which chlorosilanes begin to exchange Cl for F on fluoride powders, which tests only an order. Over 14 cases, the path's highest point over the free reagent in r²SCAN+rVV10 put 16 of 22 like pairs (73%) in the measured order, where the mark was 75% and chance gives 50%. No other reagent or sort of surface was tested. Si(CH₃)₄, which doesn't react, lay above SiCl₄ on 5 of the 5 fluorides that have both values, where the mark was 5 of 6. No single step's measured barrier was found.", "A search with twice the effort and another seed led DFT to a highest saddle or a product over 0.1 eV lower in 8 of 28 repeated cases (by up to 1.19 eV), and to another sort of outcome in 3. On bare oxides alone, it found a lower one in 4 of 7. A finer k-mesh changed 14 cases' energies by 0.003 eV on average (0.4% of their mean size), and by at most 0.01.", "Molecules and crystals passed our check of the changes between like cases, against measured or tabulated enthalpies, which include the vibrations that these energies lack. r²SCAN+rVV10's mean errors, with their shares of the enthalpies' mean size, were 0.17 eV (5%) for 19 sublimations of halides, 0.10 eV (9%) for 13 gaseous dimers and adducts, 0.31 eV (33%) for 9 gas reactions that each exchange two to four F for Cl (half of it from InF₃ alone) and 0.33 eV (35%) for 4 reactions that form gaseous acetylacetonates. In the first two groups its values mostly lie above the enthalpies. On r²SCAN+rVV10's structures the four shares were 4, 8, 50 and 52% in HSE06-D3(BJ); 11, 10, 39 and 46% in rev-vdW-DF2; 43, 42, 41 and 53% in RPBE; 4, 5, 35 and 24% in ωB97M-V.", "Energies are electronic ones, extrapolated to no smearing, with no zero-point, thermal or entropy terms and no spin–orbit coupling. They hold for this slab and coverage, and the slab's size wasn't varied for this case."], "doubts": ["Binding on this face changes with the number of layers. On the bare slab, split water is bound about 0.1 eV (6%) more weakly than with five or six.", "Some of these results are doubtful; see the notes after them."], "reacting_bonds": {"site_and_mechanism": "H goes to a terminal F of the same Sn atom", "bonds_to_form": ["O158–Sn139", "H157–F151"], "bonds_to_break": ["H157–O170"], "bonds_free_to_break_or_stay": ["F151–Sn139"]}, "outcome": "One saddle was found on the path. The step's largest rise is from the path's start to the products apart.", "values": [{"quantity": "barrier", "definition": "The energy of the saddle less that of the path's start.", "eV": {"r²SCAN+rVV10": 0.95, "HSE06-D3(BJ)": 1.05, "rev-vdW-DF2": 0.97, "RPBE": 1.51}, "agreement": "The slab's 3 methods with dispersion span 0.10 eV, or 11% of r²SCAN+rVV10's value.", "zero_point_term_to_add_eV": {"r²SCAN+rVV10": -0.07}}, {"quantity": "saddle's energy from the gas", "definition": "The energy of the saddle less that of the reactants apart. It's negative where the saddle lies below the gas's level.", "eV": {"r²SCAN+rVV10": 0.25, "HSE06-D3(BJ)": 0.52, "rev-vdW-DF2": 0.52, "RPBE": 1.85}, "agreement": "The slab's 3 methods with dispersion agree on the sign, and span 0.27 eV, or 108% of r²SCAN+rVV10's value. RPBE, without dispersion, has the same sign as r²SCAN+rVV10."}, {"quantity": "reverse barrier", "definition": "The energy of the saddle less that of the path's end.", "eV": {"r²SCAN+rVV10": 0.25, "HSE06-D3(BJ)": 0.35, "rev-vdW-DF2": 0.24, "RPBE": 0.34}, "agreement": "The slab's 3 methods with dispersion span 0.11 eV, or 44% of r²SCAN+rVV10's value.", "zero_point_term_to_add_eV": {"r²SCAN+rVV10": -0.01}}, {"quantity": "largest rise", "definition": "Each method's own largest rise from one state to a later one, between the reactants and the products, among the states that it calculated. In r²SCAN+rVV10 it's from the path's start to the products apart.", "eV": {"r²SCAN+rVV10": 1.14, "HSE06-D3(BJ)": 1.05, "rev-vdW-DF2": 1.04, "RPBE": 1.85}, "agreement": "The slab's 3 methods with dispersion span 0.10 eV, or 9% of r²SCAN+rVV10's value.", "zero_point_term_to_add_eV": {"r²SCAN+rVV10": -0.14}}, {"quantity": "adsorption energy", "definition": "The energy of the path's start less that of the reactants apart. It's negative where the gas binds, before it reacts. Only places near the reacting sites were searched.", "eV": {"r²SCAN+rVV10": -0.7, "HSE06-D3(BJ)": -0.53, "rev-vdW-DF2": -0.46, "RPBE": 0.35}, "agreement": "The slab's 3 methods with dispersion agree on the sign, and span 0.24 eV, or 34% of r²SCAN+rVV10's value. RPBE, without dispersion, has the opposite sign to r²SCAN+rVV10."}, {"quantity": "reaction energy", "definition": "The energy of the products apart less that of the reactants apart. It's negative where the step releases energy. The surface after was relaxed from this path's end, and may not be in its lowest form.", "eV": {"r²SCAN+rVV10": 0.45, "HSE06-D3(BJ)": 0.49, "rev-vdW-DF2": 0.58, "RPBE": 1.5}, "agreement": "The slab's 3 methods with dispersion agree on the sign, and span 0.13 eV, or 29% of r²SCAN+rVV10's value. RPBE, without dispersion, has the same sign as r²SCAN+rVV10."}, {"quantity": "reaction energy before anything leaves", "definition": "The energy of the path's end less that of the reactants apart.", "eV": {"r²SCAN+rVV10": 0.0, "HSE06-D3(BJ)": 0.17, "rev-vdW-DF2": 0.27, "RPBE": 1.52}, "agreement": "The slab's 3 methods with dispersion span 0.27 eV."}, {"quantity": "desorption energy of what leaves", "definition": "The energy of the products apart less that of the path's end. It includes the surface's relaxation afterwards, and no barrier to it was searched for.", "eV": {"r²SCAN+rVV10": 0.45, "HSE06-D3(BJ)": 0.33, "rev-vdW-DF2": 0.31, "RPBE": -0.01}, "agreement": "The slab's 3 methods with dispersion agree on the sign, and span 0.14 eV, or 31% of r²SCAN+rVV10's value.", "zero_point_term_to_add_eV": {"r²SCAN+rVV10": -0.09}}, {"quantity": "reaction energy once the surface has settled", "definition": "The same equation's energy, with the surface after in the lowest form that a separate search found for the ligand on that atom. It was relaxed by DFT, at a cutoff of 570 eV throughout, and no path to it was calculated. This record's doubts don't cover that form.", "eV": {"r²SCAN+rVV10": 0.27, "rev-vdW-DF2": 0.42, "RPBE": 1.44, "HSE06-D3(BJ)": 0.39}, "agreement": "The slab's 3 methods with dispersion agree on the sign, and span 0.15 eV, or 56% of r²SCAN+rVV10's value. RPBE, without dispersion, has the same sign as r²SCAN+rVV10."}], "rate_constants": {"about": "log₁₀ of rates in s⁻¹ over one saddle at one site, by harmonic transition-state theory. Each takes its method's energies, and r²SCAN+rVV10's quantum vibrations of the atoms that the zero-point terms cover, with those under 50 cm⁻¹ raised to that. The spread is that of the methods with dispersion. It isn't the whole error, since tunnelling, other paths, anharmonic motion and the other atoms' entropy are left out. None is given where a barrier is too low for the theory, or from a molecule that the method binds by under 3kT. They haven't been checked against measurements, and aren't rates of growth or etching.", "tables": [{"of": "From the path's start over the saddle. The molecule can desorb instead, so this doesn't rank gases by how readily they react. The products lie above this saddle, so the whole step can be far slower.", "rates": [{"celsius": 150, "log10_per_second": {"r²SCAN+rVV10": 1.7, "HSE06-D3(BJ)": 0.5, "rev-vdW-DF2": 1.4, "RPBE": null}, "spread_in_decades": 1.2}, {"celsius": 250, "log10_per_second": {"r²SCAN+rVV10": 3.8, "HSE06-D3(BJ)": 2.8, "rev-vdW-DF2": 3.5, "RPBE": null}, "spread_in_decades": 1.0}, {"celsius": 350, "log10_per_second": {"r²SCAN+rVV10": 5.1, "HSE06-D3(BJ)": 4.3, "rev-vdW-DF2": 4.9, "RPBE": null}, "spread_in_decades": 0.8}]}, {"of": "Backwards from the path's end over the saddle. The molecule can desorb instead, so this doesn't rank gases by how readily they react.", "rates": [{"celsius": 150, "log10_per_second": {"r²SCAN+rVV10": 9.1, "HSE06-D3(BJ)": 8.0, "rev-vdW-DF2": 9.2, "RPBE": null}, "spread_in_decades": 1.2}, {"celsius": 250, "log10_per_second": {"r²SCAN+rVV10": 9.6, "HSE06-D3(BJ)": 8.7, "rev-vdW-DF2": 9.7, "RPBE": null}, "spread_in_decades": 1.0}, {"celsius": 350, "log10_per_second": {"r²SCAN+rVV10": 9.9, "HSE06-D3(BJ)": 9.2, "rev-vdW-DF2": 10.0, "RPBE": null}, "spread_in_decades": 0.8}]}]}, "notes": ["The potential also found a route to the products apart with no saddle, whose top it puts at -0.1 eV, so the gas may be able to leave without crossing this one."], "states": {"about": "All of these are r²SCAN+rVV10's, unless a key names another method. An atom's number is its place in the cell, and a bonded neighbour is any atom within about 1.3 times the sum of the covalent radii, which at a saddle can be a mere contact. Energies count from the surface before the step, with any arriving gas far away. An imaginary wavenumber is from DFT's curvature along a direction that the optimiser's model gave, so its size is a lower limit. Stiff vibrations are the harmonic ones above 1300 cm⁻¹, of the atoms around the reacting bonds alone. A slab's gap and edges are those of the whole thin slab at its k-points, surface states and underside included, so they aren't the material's own. Where a molecule has no bound empty level, its LUMO is a state of its box. The dipole is the whole cell's, and is positive where its positive end is on top.", "in_order": [{"state": "the surface before the step", "is": "a minimum", "lengths_Å": {"F151–Sn139": 1.9}, "bonded_neighbours_Å": {"Sn139": "F151 1.90, O109 2.09, O123 2.09, O131 2.09, O127 2.09, O121 2.09", "F151": "Sn139 1.90"}, "bader_charges_e": {"Sn139": 2.65, "F151": -0.7}, "gap_eV": {"r²SCAN+rVV10": 2.17, "HSE06-D3(BJ)": 3.29}, "band_edges_from_the_vacuum_eV": {"r²SCAN+rVV10": {"highest_filled": -9.93, "lowest_empty": -7.76}, "HSE06-D3(BJ)": {"highest_filled": -10.93, "lowest_empty": -7.64}}, "dipole_e_Å": -0.01}, {"state": "the arriving gas", "is": "a molecule of C₅H₂O₂F₆", "lengths_Å": {"H157–O170": 1.01}, "stiff_vibrations_per_cm": [1388, 1543, 1665, 2895], "bonded_neighbours_Å": {"H157": "O170 1.01", "O158": "C159 1.23", "O170": "H157 1.01, C165 1.31"}, "bader_charges_e": {"H157": 0.65, "O158": -1.15, "O170": -1.16}, "homo_lumo_gap_eV": {"r²SCAN+rVV10": 3.76, "HSE06-D3(BJ)": 4.67}}, {"state": "the path's start", "is": "a minimum", "energy_eV": -0.7, "lengths_Å": {"O158–Sn139": 3.92, "H157–F151": 2.42, "H157–O170": 0.99, "F151–Sn139": 1.91}, "stiff_vibrations_per_cm": [1397, 1459, 1663, 3359], "bonded_neighbours_Å": {"Sn139": "F151 1.91, O109 2.08, O127 2.09, O123 2.09, O131 2.09, O121 2.09", "F151": "Sn139 1.91", "H157": "O170 0.99", "O158": "C159 1.23", "O170": "H157 0.99, C165 1.30"}, "bader_charges_e": {"Sn139": 2.66, "F151": -0.71, "H157": 0.67, "O158": -1.16, "O170": -1.16, "sum over the atoms from the gas": 0.03}, "gap_eV": {"r²SCAN+rVV10": 0.27, "HSE06-D3(BJ)": 0.84}, "dipole_e_Å": 0.29}, {"state": "the saddle", "is": "a saddle", "energy_eV": 0.25, "lengths_Å": {"O158–Sn139": 2.05, "H157–F151": 1.03, "H157–O170": 1.34, "F151–Sn139": 2.64}, "angles_deg": {"F151–Sn139–O158": 64, "O170–H157–F151": 173, "Sn139–F151–H157": 98}, "imaginary_wavenumber_per_cm": 97, "stiff_vibrations_per_cm": [1436, 1628, 2187], "bonded_neighbours_Å": {"Sn139": "O158 2.05, O121 2.07, O127 2.08, O123 2.08, O131 2.12, O109 2.17", "F151": "H157 1.03", "H157": "F151 1.03", "O158": "C159 1.28, Sn139 2.05", "O170": "C165 1.24"}, "bader_charges_e": {"Sn139": 2.64, "F151": -0.77, "H157": 0.71, "O158": -1.25, "O170": -1.19}, "gap_eV": {"r²SCAN+rVV10": 0.46, "HSE06-D3(BJ)": 1.12}, "dipole_e_Å": 0.36}, {"state": "the path's end", "is": "a minimum", "energy_eV": 0.0, "lengths_Å": {"O158–Sn139": 2.0, "H157–F151": 0.95, "H157–O170": 1.68, "F151–Sn139": 3.87}, "stiff_vibrations_per_cm": [1419, 1667, 3373], "bonded_neighbours_Å": {"Sn139": "O158 2.00, O123 2.07, O131 2.08, O127 2.08, O121 2.08, O109 2.10", "F151": "H157 0.95", "H157": "F151 0.95", "O158": "C159 1.30, Sn139 2.00", "O170": "C165 1.23"}, "bader_charges_e": {"Sn139": 2.65, "F151": -0.76, "H157": 0.73, "O158": -1.26, "O170": -1.18}, "gap_eV": {"r²SCAN+rVV10": 0.34, "HSE06-D3(BJ)": 0.87}, "dipole_e_Å": 0.21}, {"state": "the surface after the step", "is": "a minimum", "lengths_Å": {"O158–Sn139": 2.0}, "stiff_vibrations_per_cm": [1403, 1711], "bonded_neighbours_Å": {"Sn139": "O158 2.00, O123 2.08, O121 2.08, O127 2.08, O131 2.08, O109 2.09", "O158": "C159 1.30, Sn139 2.00", "O170": "C165 1.22"}, "bader_charges_e": {"Sn139": 2.63, "O158": -1.25, "O170": -1.16}, "gap_eV": {"r²SCAN+rVV10": 0.15, "HSE06-D3(BJ)": 0.76}, "band_edges_from_the_vacuum_eV": {"r²SCAN+rVV10": {"highest_filled": -7.54, "lowest_empty": -7.39}, "HSE06-D3(BJ)": {"highest_filled": -8.18, "lowest_empty": -7.42}}, "dipole_e_Å": 0.27}, {"state": "the leaving gas", "is": "a molecule of HF", "lengths_Å": {"H157–F151": 0.92}, "stiff_vibrations_per_cm": [4093], "bonded_neighbours_Å": {"F151": "H157 0.92", "H157": "F151 0.92"}, "bader_charges_e": {"F151": -0.72, "H157": 0.72}, "homo_lumo_gap_eV": {"r²SCAN+rVV10": 9.74, "HSE06-D3(BJ)": 10.74}}]}, "structures": {"about": "Positions in Å of the reacting groups and the atoms that hold them, with the vacuum along +z. The minima and saddles are r²SCAN+rVV10's. The slab is periodic in its plane, so two bonded atoms may be printed a cell apart.", "the path's start": "O109 7.16 0.92 16.06; O121 9.24 0.74 18.04; O123 6.62 -1.10 18.03; O127 5.09 1.10 18.03; O131 7.71 2.93 18.07; Sn139 7.16 0.92 18.14; F151 7.18 0.86 20.05; H157 8.51 2.28 21.49; O158 7.29 3.61 20.99; C159 6.60 3.67 22.01; C160 5.46 4.71 22.07; F161 5.64 5.65 21.13; F162 4.27 4.12 21.86; F163 5.42 5.31 23.26; C164 6.76 2.84 23.15; C165 7.78 1.93 23.20; C166 7.99 1.03 24.40; F167 7.07 1.24 25.34; F168 7.94 -0.26 24.04; F169 9.20 1.25 24.94; O170 8.68 1.71 22.28; H171 6.10 2.94 24.00", "the saddle": "O109 7.17 0.93 16.10; O121 9.21 0.72 18.17; O123 6.60 -1.07 17.92; O127 5.09 1.11 18.06; O131 7.71 2.93 17.98; Sn139 7.15 0.90 18.27; F151 7.38 -0.80 20.28; H157 8.28 -0.45 20.65; O158 6.84 1.69 20.14; C159 6.99 1.84 21.40; C160 5.79 2.56 22.03; F161 5.92 3.89 21.85; F162 4.65 2.17 21.45; F163 5.69 2.34 23.34; C164 8.07 1.63 22.21; C165 9.29 1.01 21.85; C166 10.56 1.43 22.62; F167 10.50 2.69 23.03; F168 10.68 0.64 23.71; F169 11.64 1.27 21.87; O170 9.44 0.10 21.02; H171 8.03 2.08 23.19", "the path's end": "O109 7.16 0.93 16.08; O121 9.22 0.73 18.10; O123 6.63 -1.07 18.08; O127 5.08 1.11 18.03; O131 7.70 2.93 18.10; Sn139 7.15 0.93 18.17; F151 7.41 -1.81 20.90; H157 8.13 -1.19 20.99; O158 6.95 0.86 20.17; C159 7.03 1.43 21.33; C160 5.77 2.15 21.83; F161 5.95 3.49 21.80; F162 4.70 1.86 21.07; F163 5.49 1.81 23.08; C164 8.10 1.44 22.16; C165 9.34 0.80 21.83; C166 10.61 1.32 22.54; F167 10.50 2.60 22.90; F168 10.81 0.60 23.66; F169 11.68 1.19 21.76; O170 9.46 -0.17 21.09; H171 8.04 2.03 23.07"}, "notes_on_the_results": {"doubts": ["In the surface after the step the gap has closed, or nearly, so electrons have probably moved in a way that this functional and cell describe poorly.", "This path leaves the surface 0.18 eV above its lowest form, so its reaction energy, and any rise to its products, overstate what the exchange has to cost."]}, "run_times": ["search for a molecule's low forms with the learned potential OrbMol-v2, 2 runs (2 to 15 atoms): 16 to 82 s each on 8 vCPUs (AMD EPYC).", "search for the step's paths with the learned potential PET-MAD and D3(BJ) (171 atoms): 6,374 s on 16 vCPUs (AMD EPYC).", "r²SCAN+rVV10 relaxation, with the learned potential PET-MAD choosing the steps, 11 runs (156 to 171 atoms): 72 to 686 s each on 16 vCPUs (AMD EPYC, Intel Xeon).", "r²SCAN+rVV10 single point, with a search for lower electronic states, 14 runs (156 to 171 atoms): 101 to 1,308 s each on 16 vCPUs (AMD EPYC, Intel Xeon, Intel Xeon 6975P-C).", "r²SCAN+rVV10 relaxation of a molecule in the DFT code, with the learned potential PET-MAD choosing the steps, 3 runs (2 to 15 atoms): 15 to 45 s each on 8 vCPUs (AMD EPYC, Intel Xeon).", "r²SCAN+rVV10 single point of a molecule in the DFT code, with a search for lower electronic states, 4 runs (2 to 15 atoms): 14 to 38 s each on 8 vCPUs (AMD EPYC).", "r²SCAN+rVV10 search for saddles and their ends in the DFT code, with the learned potential PET-MAD choosing the steps (171 atoms): 2,598 s on 16 vCPUs (Intel Xeon).", "rev-vdW-DF2 single point of a molecule in the DFT code, with a search for lower electronic states, 3 runs (2 to 15 atoms): 14 to 22 s each on 8 vCPUs (AMD EPYC).", "RPBE single point of a molecule in the DFT code, with a search for lower electronic states, 3 runs (2 to 15 atoms): 8 to 12 s each on 8 vCPUs (AMD EPYC).", "HSE06-D3(BJ) single point of a molecule in the DFT code, with a search for lower electronic states, 2 runs (15 atoms): 17 to 19 s each on one H200.", "HSE06-D3(BJ) single point of a molecule in the DFT code, with a search for lower electronic states, 2 runs (2 atoms): 13 to 19 s each on 8 vCPUs (AMD EPYC).", "rev-vdW-DF2 single point, with a search for lower electronic states, 3 runs (156 to 169 atoms): 50 to 277 s each on 16 vCPUs (AMD EPYC, Intel Xeon).", "RPBE single point, with a search for lower electronic states, 3 runs (156 to 169 atoms): 68 to 140 s each on 16 vCPUs (AMD EPYC, Intel Xeon).", "HSE06-D3(BJ) single point, with a search for lower electronic states (156 atoms): 17 s on one H100.", "rev-vdW-DF2 single points on 4 structures in the DFT code, with a search for lower electronic states (171 atoms): 888 s on 16 vCPUs (AMD EPYC).", "RPBE single points on 4 structures in the DFT code, with a search for lower electronic states (171 atoms): 729 s on 16 vCPUs (Intel Xeon).", "HSE06-D3(BJ) single points on 4 structures in the DFT code, with a search for lower electronic states (171 atoms): 84 s on one H100.", "r²SCAN+rVV10 force constants by finite differences in the DFT code, 5 runs (156 to 171 atoms): 1,055 to 3,507 s each on 16 vCPUs (AMD EPYC, Intel Xeon).", "r²SCAN+rVV10 force constants by finite differences in the DFT code, 2 runs (2 to 15 atoms): 41 to 146 s each on 8 vCPUs (AMD EPYC).", "search for bound states with the learned potential PET-MAD and D3(BJ) (171 atoms): 413 s on 16 vCPUs (Intel Xeon).", "HSE06-D3(BJ) single point, with a search for lower electronic states (156 atoms): 15 s on one H200.", "ωB97M-V single point, with a search for lower electronic states (156 atoms): 35 s on one H200.", "search for low forms with the learned potential PET-MAD and D3(BJ) (169 atoms): 2,997 s on 16 vCPUs (AMD EPYC).", "HSE06-D3(BJ) single point, with a search for lower electronic states (169 atoms): 1,890 s on 16 vCPUs (Intel Xeon).", "r²SCAN+rVV10 relaxation of a molecule in the DFT code, with the learned potential OrbMol-v2 choosing the steps, 2 runs (2 to 15 atoms): 12 to 27 s each on 16 vCPUs (AMD EPYC).", "r²SCAN+rVV10 single point of a molecule in the DFT code, with a search for lower electronic states (15 atoms): 29 s on 16 vCPUs (AMD EPYC).", "rev-vdW-DF2 single point of a molecule in the DFT code, with a search for lower electronic states (15 atoms): 20 s on 16 vCPUs (AMD EPYC).", "RPBE single point of a molecule in the DFT code, with a search for lower electronic states (15 atoms): 13 s on 16 vCPUs (AMD EPYC).", "ωB97M-V single point of a molecule in the DFT code, with a search for lower electronic states (15 atoms): 22 s on one H200.", "ωB97M-V single point of a molecule in the DFT code, with a search for lower electronic states (2 atoms): 66 s on 8 vCPUs (AMD EPYC)."]}